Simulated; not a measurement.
{"formula": "La6IrCl11", "space_group": "C2/m", "property": "spin–orbit splittings at the band edges", "method": {"name": "r²SCAN with spin–orbit coupling", "program": "dft", "known_error": "In our tests on 11 semiconductors with no atom heavier than tellurium, r²SCAN's split-off energies were typically 5% under the measured ones (in Carrier and Wei, arXiv:cond-mat/0403409), while its gaps are usually too narrow, and its spin splittings have had only one test against measurement (Sakano et al., arXiv:1205.3005)."}, "notes": ["The bands, and so the gap, were made self-consistent with spin–orbit coupling, with no atom moved.", "The crystal has an inversion, which with time reversal keeps every level twofold, so no band's spins are split.", "Coordinates of k are in the reciprocal axes of the conventional cell."], "caution": "The crystal's structure or ground state is in some doubt; see the notes after the results.", "values": {"r²SCAN_gap_without_the_coupling_eV": 0.82, "r²SCAN_gap_with_the_coupling_eV": 0.82, "valence_top_at": "near k = (0, 0.04, 0.5)", "conduction_bottom_at": "near k = (0.5, 0, 0.25)", "valence_spin_splitting_meV": 0, "valence_spin_splitting_coefficient_α_eV_Å": 0, "conduction_spin_splitting_meV": 0, "conduction_spin_splitting_coefficient_α_eV_Å": 0}, "structure": {"cell": {"a": 10.432, "b": 12.922, "c": 7.434, "beta": 94.76}, "sites": [["La", "4i", 0.1938, 0, 0.2372], ["La", "8j", 0.139, 0.1565, 0.769], ["Ir", "2a", 0, 0, 0], ["Cl", "2c", 0, 0, 0.5], ["Cl", "4i", 0.3103, 0, 0.6326], ["Cl", "8j", 0.1235, 0.2187, 0.3628], ["Cl", "8j", 0.1507, 0.356, 0.946]], "relaxed_in": "r²SCAN+rVV10", "starting_structure": "a guess, made by putting other elements into another crystal's structure, and relaxing or resizing it with learned potentials"}, "ground_state": {"method": "r²SCAN+rVV10", "program": "dft", "energy_above_hull_meV_per_atom": 0, "magnetic_order": "none"}, "notes_on_the_results": {"notes": ["Without the coupling, neither edge is a threefold level that lies clear of the other bands, so no split-off energy is given.", "The remaining notes are on the crystal's structure and ground state.", "In our tests on compounds of Rh, Ir, Pd, Pt or Au with oxygen or a halogen, so narrow a gap in r²SCAN+rVV10 was typically 45 to 65% narrower than HSE06's, which may itself be too wide."]}, "run_times": {"this_property": ["r²SCAN single point (18 atoms, 24 k-points): 14 s on 4 vCPUs (Intel Xeon).", "r²SCAN single point (18 atoms, 80 k-points): 8 s on 16 vCPUs (AMD EPYC).", "r²SCAN single point with band energies, 2 runs (18 atoms, 48 k-points): 22 s (bands at 102 k-points) and 23 s (bands at 68 k-points) on 16 vCPUs (Intel Xeon).", "r²SCAN+SOC single point with band energies (18 atoms, 36 k-points, with a search for the band edges over many further k-points): 30 s on 16 vCPUs (Intel Xeon).", "Together these used 23 vCPU-minutes."]}}